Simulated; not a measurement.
{"property": "core-level binding energies and their shifts (XPS)", "surface": "Si(100)-(2×1), with one OH and one H on each dimer, and every OH on the same side of the row", "species": "AlCl3 (aluminium trichloride), adsorbed whole. Its Al is bonded to 1 O of the surface. It accepts 1 hydrogen bond.", "structure_from": "r²SCAN+rVV10 in our DFT code relaxed it, after a search with a learned potential. It's the lowest structure found in which the adsorbate stays whole, and its reactions, which may lead lower, weren't searched for. In that functional it lies at -2.00 eV from the clean slab and the free adsorbate.", "series": ["Core levels after adsorption of the methylaluminium chlorides on Si(100)-(2×1), with one OH and one H on each dimer, and every OH on the same side of the row, changing the number of Cl", "Core levels after adsorption of compounds of Al on Si(100)-(2×1), with one OH and one H on each dimer, and every OH on the same side of the row, changing the ligands", "Core levels after adsorption of the compounds MCl3 on Si(100)-(2×1), with one OH and one H on each dimer, and every OH on the same side of the row, changing the central atom M", "Core levels after adsorption of AlCl3 on the hydroxylated (100) faces of Si and Ge, changing the share of Ge", "Core levels after adsorption of AlCl3 on Si(100), changing how the surface is ended"], "slab": "The slab was cut from the bulk crystal, with 7 atomic layers and an H-capped back. The lowest 2 layers and their H are held. The best arrangements from annealing with the learned potential PET-MAD-S were at most 0.01 eV lower in DFT. Here its cell has 56 Si, 24 H, 4 O, Al and 3 Cl in all, on 1.18 nm², which makes 0.85 of the added species per nm². The clean face is metastable, as a rearranged form of a slab of 84 atoms lies about 0.8 eV lower in r²SCAN+rVV10.", "definition": "A binding energy is the energy that takes one electron out of that atom's core shell, with the other electrons relaxed and the nuclei held, as in the main line of an X-ray photoelectron spectrum (XPS). It counts from the clean face's vacuum level, with the substrate's own lines held where they are on the clean face, as spectra are aligned in practice. A measured spectrum counts from the sample's Fermi level, and so lies several eV lower, so it's the distances between the lines here, the substrate's included, that compare with one. A shift is this line less the other, so that a positive one is a higher binding energy. Its initial-state part is the change in the depth of the shell's Kohn–Sham level without a hole, and its final-state part is the rest, which is negative where the hole is better screened. Satellites, multiplets and vibrations are left out.", "method": "Plane-wave PAW DFT in VASP 6.6.1, in r²SCAN, HSE06 and PBEsol, all on that one structure, with a cutoff of 450 eV, real-space projectors, Gaussian smearing of 0.05 eV, a shifted 2×2 mesh, and the Coulomb kernel cut off across the vacuum. The PAW files are Si_GW, H, O, Al_GW and Cl_GW. Each energy is the difference of two self-consistent total energies, with and without the hole (ΔSCF). The hole is spherical and has no spin, and the rest of the core is frozen. The runs have no spin. The electron leaves the slab. Our own classical correction turns the thin slab, with a hole in every cell, into a thick solid with one hole. It treats the hole as a charge in a layered dielectric (after Komsa and Pasquarello, Phys. Rev. Lett. 110, 095505, 2013), whose permittivity is the slab's own answer to a field in r²SCAN. With a hole the bands' fillings are held, with few or no empty bands, so VASP's warnings of too few bands and of their order are expected. The energy is minimised until a step gains under 3 meV, or for at most 16 steps (twice, if those still gain over 30), in PBEsol from the ground state's orbitals, and then in each other functional from the last one's. That aims at the state which grows out of the ground state, though where the hole pulls an empty level down, electrons can drift into it. HSE06 took one point of that mesh, plus r²SCAN's change from there to the whole mesh. Charges are Bader's, from critic2, and count the hole's own. They're only a rough guide to a shift, since a hole makes its atom's basin swell, and the border between two atoms of one element moves easily. So a species' gain of Bader electrons overstates what the hole draws from the slab, most of all where its atom is bonded to the surface. A bond here is a distance within about 0.4 Å of the sum of two covalent radii.", "scale": "The calculation gives only differences, so each functional is made to match one measured line of each element, which no shift depends on: Al 2p3/2 at 72.7 eV from the Fermi level in aluminium (as given by Preobrajenski et al., 2021), with HSE06 made to match r²SCAN on AlCl3 gas instead; Cl 2p3/2 at 207.39 eV in HCl gas (as given by Beach, 1985); O 1s at 539.9 eV in H2O gas (as given by Ozaki et al., 2016); Si 2p3/2 at 107.1 eV in SiH4 gas (our estimate from the 107.3 eV that Ozaki et al., 2016 give for Si 2p, which we take for the doublet's centre). ", "known_errors": "Our lab check was on bare and ended faces of Si, Ge, diamond and SiC, small organic molecules on Si and Ge, and bare III–V faces. r²SCAN missed 31 measured shifts between two lines of one element in one sample by 0.12 eV on average, or 25% of their mean size (HSE06 by 0.12 eV and PBEsol by 0.14 eV), and by 0.6 at most, and had the right sign in 24 of the 25 of 0.2 eV or more. It missed 6 distances between lines of unlike elements by 0.17 eV on average, or 0.06% (HSE06 by 0.16 eV and PBEsol by 0.24 eV), and by 0.3 at most. In a change of those from one species or surface to another it missed by 0.23 eV, or 25% of the changes' mean size. That met our own marks. It had no case like this one, with such a species on this sort of substrate, so these values' errors may be larger. The scale of Al is set in a metallic crystal, and carries over to other materials less well. On such scales r²SCAN's binding energies of gases were off from measurements by -0.1 to +0.1 eV for Sn, -1.2 to -0.3 eV for Ti, -1.1 to -0.3 eV for Cr, +0.3 to +0.4 eV for Fe and +0.2 to +0.9 eV for Co (at most 0.3%), and no other element was tested. A distance between such a line and another element's has that error too, and shifts between like compounds should be surer. On the molecules by which we chose the PAW files, r²SCAN's shifts differed on average from those of all-electron PySCF, whose whole core relaxes, by 0.15 eV for Al (6%; 6 molecules; 0.09 eV in the final-state part alone), 0.09 eV for Cl (3%; 7 molecules; 0.03 eV in the final-state part alone), 0.03 eV for O (2%; 8 molecules; 0.05 eV in the final-state part alone) and 0.18 eV for Si (7%; 6 molecules; 0.11 eV in the final-state part alone). In tests on a few insulators and semiconductors, a line moved by 0.03 eV on average and 0.16 at most with the holes twice as far apart, at the same coverage (21 holes, in PBEsol); by 0.03 eV on average and 0.10 at most with a thicker slab (9 holes, in PBEsol); by 0.01 eV on average and 0.08 at most with a finer k-mesh (15 holes, in PBEsol); by 0.03 eV on average and 0.13 at most with a cutoff of 600 eV and exact projectors (9 holes, in r²SCAN). No shift of a surface species from a free molecule was checked against measurements, and such a one also has the error of the face's vacuum level. The lines are for this coverage, and include the field of the species in the other cells. In three PBEsol tests outside metals, a quarter of the coverage moved a line by 0.14 to 0.37 eV, or 14 to 27% of the species' change to the vacuum level. A line also depends on its structure: bonds 0.02 Å shorter moved one molecule's Hf 4f by 0.22 eV.", "substrate": {"about": "Its own lines are of a hole on one atom near the clean slab's middle, which is only 6 Å under its outermost atoms, moved by their initial-state shifts to the mean of that element's atoms there.", "binding_energy_eV": {"Si 2p3/2": {"r²SCAN": 103.57, "HSE06": 103.68, "PBEsol": 103.71}}, "standard_deviation_of_those_atoms'_levels_in_r²SCAN_eV": {"Si": 0.15}, "electronic_permittivity_in_the_slab's_middle_in_r²SCAN": 11.3, "change_of_the_vacuum_level_from_the_clean_face's_in_r²SCAN_eV": 0.95}, "lines": [{"line": "Al 2p3/2", "atom": "Al1", "which_is": "Al in AlCl3, bonded to 3 Cl, and to O of the surface", "atoms_like_it_with_itself": 1, "bond_lengths_ang": {"Cl": [2.1, 2.12, 2.14], "surface O": [1.84]}, "height_over_the_clean_face's_outermost_heavy_atom_ang": 1.4, "binding_energy_eV": {"r²SCAN": 79.68, "HSE06": 79.64, "PBEsol": 79.4}, "shifts": [{"from": "free AlCl3's Al bonded to 3 Cl", "eV": {"r²SCAN": -2.96, "HSE06": -3.0, "PBEsol": -3.01}, "initial-state_part_in_r²SCAN_eV": -1.52, "final-state_part_in_r²SCAN_eV": -1.44}], "in_r²SCAN": {"bader_charge_without_and_with_the_hole_e": [2.41, 2.65], "species'_gain_of_bader_electrons_with_the_hole": 0.17, "correction_for_the_hole's_images_already_included_eV": 3.08}}, {"line": "Cl 2p3/2", "atom": "Cl2", "which_is": "Cl in AlCl3, bonded to Al", "atoms_like_it_with_itself": 3, "bond_lengths_ang": {"Al": [2.12]}, "height_over_the_clean_face's_outermost_heavy_atom_ang": 0.7, "binding_energy_eV": {"r²SCAN": 203.49, "HSE06": 203.48, "PBEsol": 203.47}, "shifts": [{"from": "free AlCl3's Cl bonded to Al", "eV": {"r²SCAN": -2.94, "HSE06": -2.95, "PBEsol": -2.97}, "initial-state_part_in_r²SCAN_eV": -1.34, "final-state_part_in_r²SCAN_eV": -1.6}], "in_r²SCAN": {"bader_charge_without_and_with_the_hole_e": [-0.81, 0.0], "species'_gain_of_bader_electrons_with_the_hole": 0.09, "range_of_the_like_atoms'_initial-state_shifts_from_this_one_eV": [-0.11, 0.2], "correction_for_the_hole's_images_already_included_eV": 2.96}}, {"line": "O 1s", "atom": "O3", "which_is": "surface O bonded to H and Si, and to Al of the species", "atoms_like_it_with_itself": 1, "bond_lengths_ang": {"H": [0.99], "Si": [1.75], "species Al": [1.84]}, "hydrogen_bonds": ["donated to O, 1.78 Å from the H"], "height_over_the_clean_face's_outermost_heavy_atom_ang": -0.1, "binding_energy_eV": {"r²SCAN": 537.81, "HSE06": 537.79, "PBEsol": 537.7}, "in_r²SCAN": {"bader_charge_without_and_with_the_hole_e": [-1.6, -0.98], "correction_for_the_hole's_images_already_included_eV": 2.74}}], "agreement_of_the_functionals": {"shifts_whose_sign_they_agree_on": 2, "shifts_whose_sign_they_disagree_on": 0, "their_mean_span": "0.04 eV, or 1% of the shifts' mean size"}, "clean_face's_top_atoms'_binding_energies_in_r²SCAN_eV": ["O bonded to H and Si, 0.0 Å deep: 536.60"], "structure": {"about": "In Å, with z along the outward normal. The atoms with lines are numbered, and the rest of the species and the slab's nearest atoms follow.", "cell_ang": [[10.872, 0.0, 0.0], [0.0, 10.872, 0.0], [0.0, 0.0, 24.0]], "atoms": ["Al1 0.00 0.00 0.00", "Cl2 -1.99 0.30 -0.67", "O3 1.07 0.48 -1.42", "Cl 0.37 -2.10 0.18", "Cl 0.70 1.23 1.55", "H 1.71 1.22 -1.28", "Si 1.23 -0.27 -3.00", "H -1.80 -2.61 -0.66", "O 2.99 2.45 -1.45", "H -2.21 3.15 -1.47", "H -5.02 0.31 -1.48", "Si 2.09 1.48 -4.29", "O -2.35 -2.97 -1.36", "H 3.25 -2.32 -1.49", "H 3.46 2.78 -0.67", "Si 2.88 -2.02 -2.90", "H 0.49 -5.15 -1.49", "Si -0.70 -1.22 -3.98"]}, "run_times": ["the ground state of a slab in VASP, in PBEsol and then r²SCAN, with its answer to a field (88 atoms): 484 s on 16 vCPUs (AMD EPYC).", "the ground state of a slab in VASP, in PBEsol and then r²SCAN and then HSE06 (88 atoms): 486 s on 16 vCPUs (Intel Xeon).", "a core hole of a slab in VASP, in PBEsol and then r²SCAN, 3 runs (88 atoms): 229 to 278 s each on 16 vCPUs (Intel Xeon).", "a core hole of a slab in VASP, in PBEsol and then r²SCAN and then HSE06, 3 runs (88 atoms): 295 to 479 s each on 16 vCPUs (AMD EPYC)."]}